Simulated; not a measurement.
{"formula": "Li3Sn2", "space_group": "P2_1/m", "property": "relaxed structure and formation energy", "method": {"name": "r²SCAN", "program": "dft", "known_error": "On alloys and other crystals with few anions or none in our tests, it missed measured formation enthalpies by 0.05 eV per atom and volumes by 1.5% on average. Its competing phases and elements may have used any of our builds. Put on one zero, their energies agreed within 0.13 meV per atom in nine of ten, but about one magnetic run in fifty ended in another state."}, "notes": ["A learned potential took the relaxation's first steps, and DFT finished it. No distortion of lower symmetry was looked for, except any that an order of spins or orbitals brings, so the crystal may be unstable against one.", "The values with spin–orbit coupling rest on a further run, with no atom moved. All the others leave it out.", "The hull is built from a list of measured and predicted phases of these elements, in the same method. Most of those were relaxed by a learned potential and then loosely by DFT, which in a few left the potential's cell as it was.", "The states at the Fermi level are averaged over about 0.1 eV.", "A label such as Li1 counts that element's sites, in the structure's order.", "The formation energy is relative to bcc Li and grey Sn.", "Our list of phases has no other structure of this formula, so none was compared.", "r²SCAN puts grey tin, the reference for Sn, about 0.1 eV per atom too far below white tin, the metal (against the real difference in Mehl et al., arXiv:2010.07168). So a metal's formation energy can be about 0.1 eV too high for each Sn atom, as our fit to measured intermetallics also finds, with a wide scatter. That changes its energy above the hull only where elemental Sn is a competing phase."], "structure": {"cell": {"a": 4.443, "b": 4.311, "c": 10.602, "beta": 102.02}, "sites": [["Li", "2e", 0.0452, 0.25, 0.0909], ["Li", "2e", 0.6516, 0.25, 0.305], ["Li", "2e", 0.8537, 0.25, 0.7052], ["Sn", "2e", 0.2411, 0.25, 0.4841], ["Sn", "2e", 0.4515, 0.25, 0.9024]], "relaxed_in": "r²SCAN", "before_relaxation": {"source": "a calculated one from the Open Quantum Materials Database", "space_group": "P2_1/m", "cell": {"a": 4.422, "b": 4.297, "c": 10.464, "beta": 102.05}, "sites": [["Li", "2e", 0.0456, 0.25, 0.0919], ["Li", "2e", 0.6459, 0.25, 0.3036], ["Li", "2e", 0.8624, 0.25, 0.7055], ["Sn", "2e", 0.2403, 0.25, 0.4852], ["Sn", "2e", 0.4524, 0.25, 0.8997]]}}, "values": {"formation_energy_eV_per_atom": -0.37, "energy_above_hull_meV_per_atom": 10, "cohesive_energy_eV_per_atom": 2.62, "band_gap_eV": 0.0, "states_at_fermi_level_per_eV_per_atom": 0.17, "unenhanced_sommerfeld_coefficient_mJ_per_K2_per_mol_of_atoms": 0.41, "density_g_per_cm3": 4.32, "volume_Å3_per_atom": 19.86, "magnetic_order": "none", "formation_energy_with_spin_orbit_eV_per_atom": -0.371, "band_gap_with_spin_orbit_eV": 0.0, "states_at_fermi_level_with_spin_orbit_per_eV_per_atom": 0.17, "dimensions_of_bonding": 3, "is_polar": false, "nearest_neighbours_Å": {"Li–Li": 2.86, "Li–Sn": 2.89, "Sn–Sn": 2.96}, "neighbours": {"Li1": "6 Li (2 at 2.86, 2 at 3.02 and 2 at 3.14 Å) and 6 Sn (2 at 2.96 and 4 at 3.10 Å) [cuboctahedron]", "Li2": "6 Sn at 2.89 to 3.07 Å and 6 Li (4 at 3.10 and 2 at 3.14 Å)", "Li3": "6 Sn at 2.91 to 3.20 Å and 6 Li (2 at 3.02 and 4 at 3.10 Å)", "Sn1": "8 Li at 2.89 to 3.20 Å and 4 Sn (2 at 3.11 and 2 at 3.12 Å) [cuboctahedron]", "Sn2": "2 Sn at 2.96 Å and 10 Li at 2.96 to 3.10 Å"}, "lowest_mixture_of_other_formulas": [{"formula": "LiSn", "space_group": "I4_1/amd", "share_of_atoms": 0.5, "formation_energy_eV_per_atom": -0.329, "structure_is_from": "the Materials Project"}, {"formula": "Li7Sn3", "space_group": "P2_1/m", "share_of_atoms": 0.5, "formation_energy_eV_per_atom": -0.431, "structure_is_from": "the Materials Project"}], "energy_above_that_mixture_meV_per_atom": 10}, "notes_on_the_results": {"notes": ["The crystal's structure is within 0.1 Å of space group Cmcm.", "No moments survive from a start with parallel spins."]}, "run_times": {"relaxation_and_ground_state": ["The learned potential PET-MAD, first guess at the structure, which DFT may not use (10 atoms): 16 s on 4 vCPUs (AMD EPYC).", "r²SCAN single point, 2 runs (10 atoms): 6 s (168 k-points, light settings) and 9 s (50 k-points, spin-polarised) on 4 vCPUs (AMD EPYC).", "r²SCAN single point (10 atoms, 168 k-points, spin-polarised, light settings): 3 s on 16 vCPUs (AMD EPYC).", "r²SCAN relaxation, 2 runs (10 atoms): 8 s (480 k-points, 5 steps) and 9 s (210 k-points, 7 steps) on 16 vCPUs (AMD EPYC).", "r²SCAN single point with band energies (10 atoms, 240 k-points, bands at 341 k-points): 33 s on 16 vCPUs (Intel Xeon).", "r²SCAN single point with density of states (10 atoms, 96 k-points, 768-point k-mesh for the density of states): 6 s on 16 vCPUs (AMD EPYC).", "r²SCAN+SOC single point with density of states (10 atoms, 96 k-points, 768-point k-mesh for the density of states): 13 s on 16 vCPUs (AMD EPYC).", "Together these used 21 vCPU-minutes."]}}